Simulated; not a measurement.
{"formula": "Mg2ZnSe2S", "space_group": "Cmc2_1", "property": "point defect", "of": {"defect": "Ni on Mg's site"}, "method": {"name": "r²SCAN supercell at one k-point, searched from several starting structures in PBEsol, corrected for its size, and set against HSE06's band edges", "program": "VASP 6.6.1, with our DFT code for the band edges and the permittivity, and pydefect 0.10.1 for the correction", "known_error": "Twenty-nine levels of Ti to Cu, nearly all in tetrahedral semiconductors, were 0.2 eV from measured ones on average, but both in gaps of over 3.5 eV were 0.8 too high; formation energies were 0.5 eV off for Schottky and Frenkel pairs, nearly all in halides, and a like calculation of neutral oxygen vacancies was 0.8 eV off."}, "notes": ["Charges from +4 to −2 were calculated, in a supercell of 48 atoms whose images lie 9.6 Å apart. There, at one mean-value k-point, away from Γ, VASP relaxed 34 defect structures with PBEsol, and then, with r²SCAN, the best at each charge that the defect held. A relaxation stops, often at its first step in the second functional, once it is predicted to gain under 4 meV more in the first or 8 meV in the second, and that gain is counted. One that runs out of steps may have up to 50 meV left. The size correction (after Kumagai and Oba) uses a static permittivity of 7.2 to 7.8 by axis.", "Where Ni has a partly filled d or f shell, its levels are less sure, since r²SCAN misplaces such a shell.", "An electron that might trap itself beside it wasn't sought. Only the nearest neighbours are listed, so longer bonds may be left out. HSE06 often makes so wide a gap too narrow, by a few tenths of an eV or, in the widest, by over 2 eV, so levels may lie further from one edge or both than is given, and one just inside the true gap may be missed. The edges' error also passes into the formation energies of charged states, and of those with a shallow or localised carrier.", "The remaining notes are on the crystal's structure and ground state.", "The gap in r²SCAN is typically 20 to 30% too narrow, by our tests."], "caution": "Some of these results are doubtful; see the notes after them.", "values": {"host_band_gap_eV": 3.53, "stable_charges": [1, 0, -1], "transition_levels": [{"charges": "+1/0", "above_valence_band_eV": 0.55, "below_conduction_band_eV": 2.98}, {"charges": "0/-1", "above_valence_band_eV": 2.54, "below_conduction_band_eV": 0.99}], "formation_energy_with_fermi_level_at_valence_band_top_eV": {"+2": 0.92, "+1": 0.09, "0": 0.65, "-1": 3.19, "-2": 7.44}, "formation_energy_with_fermi_level_in_mid_gap_eV": 0.65, "growth_for_these_energies": {"favours_the_defect": "most", "chemical_potentials_from_elements_at_0_K_eV": {"Ni": -0.05, "Mg": -2.3}, "in_equilibrium_with": ["the phases into which the crystal would decompose, in its place", "solid MgSe from the Materials Project", "solid NiSe from the Materials Project"]}, "unpaired_electrons": {"+1": 3, "0": 2, "-1": 1}, "capture_of_a_carrier": {"charge_before": -1, "captures": "hole", "zero_phonon_line_eV": 2.54, "relaxation_energy_eV": 0.27, "mean_phonon_energy_meV": 31, "huang_rhys_factor": 8.6, "classical_barrier_to_nonradiative_capture_eV": 4.84, "emission_peak_if_radiative_eV": 2.28, "emission_width_at_300_K_eV": 0.29}}, "structure": {"cell": {"a": 12.335, "b": 7.063, "c": 6.575}, "sites": [["Mg", "8b", 0.1598, 0.1744, 0], ["Zn", "4a", 0, 0.3483, 0.4813], ["Se", "8b", 0.1596, 0.1752, 0.6086], ["S", "4a", 0, 0.3472, 0.1233]], "relaxed_in": "r²SCAN", "starting_structure": "a calculated one from the Alexandria database"}, "ground_state": {"method": "r²SCAN", "program": "our DFT code", "energy_above_hull_meV_per_atom": 30, "magnetic_order": "none"}, "notes_on_the_results": {"notes": ["Aligned by the mean electrostatic potential, HSE06's valence-band top lies 0.38 eV below r²SCAN's, and its conduction-band bottom 0.04 eV above r²SCAN's, whose gap is 3.12 eV with the supercell's settings. Unless it is said below, a deep level stays put while those edges move, so its depth changes by that edge's shift.", "At a charge of 0, with two unpaired electrons and 85% of the atoms' spin on one Ni, it has 1 S at 2.32 Å and 3 Se at 2.45 to 2.47 Å, where Mg had 1 S at 2.46 Å and 3 Se at 2.57 Å. At a charge of −1, with one unpaired electron and 93% of the atoms' spin on one Ni, it has 1 S at 2.27 Å and 3 Se at 2.47 Å, where Mg had 1 S at 2.46 Å and 3 Se at 2.57 Å. At a charge of +1, with three unpaired electrons and 64% of the atoms' spin on one Ni, it has 1 S at 2.27 Å and 3 Se at 2.40 Å, where Mg had 1 S at 2.46 Å and 3 Se at 2.57 Å.", "These energies put the crystal 30 meV per atom above its competing phases of other formulas, so it is taken as level with them, which narrows the chemical potentials' range or fixes them.", "At a charge of −1 the defect can capture a hole from the valence-band top, which frees 2.54 eV. The atoms then move, by 1.8 amu^½ Å in mass-weighted distance, and give 0.27 eV to phonons, so the emission peaks at 2.28 eV. Of that relaxation, 0.15 eV is the correction for the cell's size, mostly for the ions' polarisation beyond it. The motion and its forces are only those within the cell. By the forces that set off that motion, the phonons' mean energy is 31 meV, and so the Huang–Rhys factor is 8.6. That makes the band 0.21 eV wide at half its height in the cold, and 0.29 eV at 300 K. The two states' parabolas cross 4.8 eV up, which is the classical barrier to capture without light. Any error in HSE06's gap passes into these energies. Stiff modes rule the phonons' mean energy, so the Huang–Rhys factor is a lower bound. This isn't the light of a transition within Ni's own d or f shells, which wasn't calculated. In our tests in GaN, this method's emission peaks were 0.15 to 0.9 eV too low.", "These numbers aren't settled, and are only for information. With the Fermi level at the valence-band top, the formation energy came out at 2.76 eV at a charge of +4.", "With the Fermi level less than 0.35 eV below the conduction-band bottom its energy is below zero, so it would form until it had pushed the Fermi level back."]}, "run_times": {"this_property": ["Our DFT code, r²SCAN single point (12 atoms, 36 k-points): 10 s on 4 vCPUs (AMD EPYC).", "Our DFT code, HSE06 single point (12 atoms, 3×3×3 k-mesh): 38 s on 16 vCPUs (AMD EPYC).", "Our DFT code, r²SCAN single point with band energies (12 atoms, 64 k-points, bands at 4 k-points): 14 s on 4 vCPUs (AMD EPYC).", "Our DFT code, r²SCAN DFPT Γ-point phonons, permittivity and Born charges with their ground state (12 atoms, 36 k-points, further k-points of its own for the field's response): 40 s on 16 vCPUs (AMD EPYC).", "pydefect, finite-size charge corrections, 38 runs: 2 to 4 s each on 4 vCPUs (AMD EPYC), summing to 1.8 min.", "Its runs, timed or not, include those on the perfect crystal, and any on an element, but not those behind its hull of competing phases."]}}